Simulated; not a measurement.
{"formula": "YPt9Ga2", "space_group": "P4/mmm", "property": "relaxed structure and formation energy", "method": {"name": "r²SCAN", "program": "our DFT code", "known_error": "On alloys and other crystals with few anions or none in our tests, it missed measured formation enthalpies by 0.05 eV per atom and volumes by 1.5% on average. Its competing phases and elements may have used any of our builds. Put on one zero, their energies agreed within 0.13 meV per atom in nine of ten, but about one magnetic run in fifty ended in another state."}, "notes": ["A learned potential took the relaxation's first steps, and DFT finished it. No distortion of lower symmetry was looked for, except any that an order of spins or orbitals brings, so the crystal may be unstable against one.", "The values with spin–orbit coupling rest on a further run, with no atom moved. All the others leave it out. In our tests on six compounds, our DFT code and VASP differed by 0.01 eV per atom on average in the coupling's effect on the formation energy.", "The hull is built from a list of measured and predicted phases of these elements, in the same method. Most of those were relaxed by a learned potential and then loosely by DFT, which in a few left the potential's cell as it was.", "In our tests the cohesive energies of 22 transition metals missed by 0.4 eV per atom on average, and a compound carries its elements' errors in proportion.", "The states at the Fermi level are averaged over about 0.1 eV.", "A label such as Pt1 counts that element's sites, in the structure's order.", "The formation energy is relative to hcp Y (ferromagnetic in r²SCAN, unlike the real metal; the moments lower that metal by about 40 meV per Y atom), fcc Pt and α-Ga.", "Our list of phases has no other structure of this formula, so none was compared."], "structure": {"cell": {"a": 3.992, "c": 11.821}, "sites": [["Y", "1a", 0, 0, 0], ["Pt", "1c", 0.5, 0.5, 0], ["Pt", "2e", 0, 0.5, 0.5], ["Pt", "2h", 0.5, 0.5, 0.3397], ["Pt", "4i", 0, 0.5, 0.1797], ["Ga", "2g", 0, 0, 0.3405]], "relaxed_in": "r²SCAN", "before_relaxation": {"source": "a calculated one from the Alexandria database", "space_group": "P4/mmm", "cell": {"a": 4.029, "c": 11.91}, "sites": [["Y", "1a", 0, 0, 0], ["Pt", "1c", 0.5, 0.5, 0], ["Pt", "2e", 0, 0.5, 0.5], ["Pt", "2h", 0.5, 0.5, 0.3395], ["Pt", "4i", 0, 0.5, 0.1792], ["Ga", "2g", 0, 0, 0.3395]]}}, "values": {"formation_energy_eV_per_atom": -0.651, "energy_above_hull_meV_per_atom": 21, "cohesive_energy_eV_per_atom": 5.73, "band_gap_eV": 0.0, "states_at_fermi_level_per_eV_per_atom": 0.62, "unenhanced_sommerfeld_coefficient_mJ_per_K2_per_mol_of_atoms": 1.47, "density_g_per_cm3": 17.49, "volume_Å3_per_atom": 15.7, "magnetic_order": "none", "formation_energy_with_spin_orbit_eV_per_atom": -0.614, "band_gap_with_spin_orbit_eV": 0.0, "states_at_fermi_level_with_spin_orbit_per_eV_per_atom": 0.63, "dimensions_of_bonding": 3, "is_polar": false, "nearest_neighbours_Å": {"Pt–Ga": 2.75, "Pt–Pt": 2.75, "Y–Pt": 2.82}, "neighbours": {"Y": "12 Pt (4 at 2.82 and 8 at 2.92 Å) [cuboctahedron]", "Pt1": "4 Y at 2.82 Å and 8 Pt at 2.92 Å [cuboctahedron]", "Pt2": "4 Ga at 2.75 Å and 8 Pt (4 at 2.75 and 4 at 2.82 Å) [cuboctahedron]", "Pt3": "8 Pt at 2.75 Å and 4 Ga at 2.82 Å [cuboctahedron]", "Pt4": "8 Pt (2 at 2.75, 4 at 2.82 and 2 at 2.92 Å), 2 Ga at 2.76 Å and 2 Y at 2.92 Å [cuboctahedron]", "Ga": "12 Pt (4 at 2.75, 4 at 2.76 and 4 at 2.82 Å) [cuboctahedron]"}, "shortest_distances_of_other_pairs_Å": {"Ga–Ga": 3.77, "Y–Y": 3.99}, "lowest_mixture_of_other_formulas": [{"formula": "Pt3Ga", "space_group": "P4/mbm", "share_of_atoms": 0.667, "formation_energy_eV_per_atom": -0.48, "structure_is_from": "the Materials Project"}, {"formula": "YPt3", "space_group": "Pm-3m", "share_of_atoms": 0.333, "formation_energy_eV_per_atom": -1.057, "structure_is_from": "the Materials Project"}], "energy_above_that_mixture_meV_per_atom": 21}, "notes_on_the_results": {"notes": ["The relaxed crystal is itself among the listed phases, one from Alexandria.", "No lower state came from starting with parallel spins."]}, "run_times": {"relaxation_and_ground_state": ["The learned potential PET-MAD, first guess at the structure, which DFT may not use (12 atoms): 15 s on 4 vCPUs (AMD EPYC).", "Our DFT code, r²SCAN single point, 5 runs (12 atoms): from 16 s (243 k-points, light settings) to 31 s (486 k-points) on 4 vCPUs (Intel Xeon), summing to 2.0 min.", "Our DFT code, r²SCAN relaxation (12 atoms, 196 k-points, 5 steps): 18 s on 16 vCPUs (Intel Xeon).", "Our DFT code, r²SCAN single point with band energies (12 atoms, 256 k-points, bands at 126 k-points): 13 s on 16 vCPUs (Intel Xeon).", "Our DFT code, r²SCAN single point with density of states (12 atoms, 150 k-points, 1,200-point k-mesh for the density of states): 6 s on 16 vCPUs (AMD EPYC).", "Our DFT code, r²SCAN+SOC single point with density of states (12 atoms, 150 k-points, 1,200-point k-mesh for the density of states): 75 s on 16 vCPUs (Intel Xeon).", "Together these used 39 vCPU-minutes."]}}